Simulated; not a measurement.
{"material": "amorphous SiO₂/largely crystalline HfO₂ with an oxide layer of 50% Bi and 50% La", "family": "dipole layers between amorphous silica and largely crystalline hafnia", "design": {"dopant": "La", "codopant": "Bi", "share": 50}, "added_cations_1e14_per_cm2": {"Bi": 3.63, "La": 3.63}, "method": "Learned potentials made this structure. NEP89 quenched the two films, and PET-MAD relaxed them, and then, with every mass set to 25 u, melted the middle of the stack at 5000 K, held it at 3200 K for 4.5 ps, cooled it to 1400 K in 9 ps and then to 100 K, and relaxed it. r²SCAN at 500 eV (PAW, Γ point, dipole correction) then relaxed it for up to 12 steps, towards 0.12 eV/Å. Atoms tagged 0 stayed where the potentials put them, and those tagged 2 moved as one body. The undoped stacks' and crystalline oxides' values were calculated beforehand in the DFT code, with the same PAW files. A threshold shift is the vacuum step of a blank, which is the same stack with a layer of HfO₂, less this stack's.", "check_against_measurements": "This method missed its check: for six elements, differences between mean shifts were 0.32 V off, where 0.25 was allowed and predicting no change gives 0.44. That supports a large change's direction, and not its size. The other quantities are unchecked. No measured shift was compared for Bi.", "limits": "There is no silicon channel, gate metal or fixed charge, and the layer was put at the interface by hand. The potentials have no explicit long-range electrostatics. PET-MAD's energies favour large dipoles more than r²SCAN's do, so it probably exaggerates differences between layers. The slab's free faces can set its gap. The melt's height is fixed by an assumed volume for each oxide, which the added thickness mostly repeats.", "note": "This is one small glass. Its step scatters from glass to glass by 0.6 to 1.2 V, depending on the layer, so only the mean of many is a prediction. A state's shares are as the DFT code divides it among the atoms, and another division would give other shares.", "zero_of_the_shifts": "The blank only adds HfO₂ to HfO₂, which should shift nothing, yet its vacuum step lies 0.26 ± 0.05 V from that of the stack with no layer, for an unknown cause. So the zero of these shifts is unsure by about that much, and those from the blank were mostly more negative than the measured ones.", "threshold_shift_of_all_cells_V": {"mean": -0.727, "standard_error": 0.077, "cells": 128, "mean_from_the_stack_with_no_layer": -0.463}, "r2SCAN": {"vacuum_step_hafnia_less_silica_eV": -0.084, "slab_gap_eV": 3.57, "highest_filled_state_shares": {"Si": 0.0, "O": 0.94, "Hf": 0.05, "La": 0.0, "Bi": 0.0}, "lowest_empty_state_shares": {"Si": 0.0, "O": 0.45, "Hf": 0.54, "La": 0.0, "Bi": 0.02}, "threshold_shift_V": -1.076, "largest_force_left_eV_per_angstrom": 0.108, "dopants": {"Bi": {"effective_coordination_number": 3.21, "oxygen_bond_angstrom": 2.159, "share_of_its_oxygens_on_Si": 0.33, "share_of_its_oxygens_on_Hf": 0.67}, "La": {"effective_coordination_number": 5.4, "oxygen_bond_angstrom": 2.432, "share_of_its_oxygens_on_Si": 0.38, "share_of_its_oxygens_on_Hf": 0.62}}, "Si_O_Si_bridges": 42, "oxygens_on_one_Si": 12, "O_O_bonds": 0}, "structure_from_the_learned_potentials": {"cell_angstrom": [10.5, 10.5, 30.0], "elements": "Si Si O O Si O Si O Si Si O O O O O O Si O O Si O O Si O O O O O Si O O O O Si O O Si Si O O Si O Si Si O O Si Si O O O O O O Si O O O O O O O Si O O Si O Si Si O O Si O O O O O O Hf O Hf O O O Hf O O O O O O O Hf O O Hf O O O Hf O Hf Hf Hf Hf O Hf O Hf Hf O Hf O O O O O Hf O O Hf Hf O O Hf Hf O O O O O O O O O Hf Hf O O O Hf O Hf Hf O La La O O Bi La O Bi O O O Bi Bi O O O O La O", "tags": "01010000111000011101111001001111111001100001110001010110001110011110111022211112211121111122122211112122122121122121211221212111121112221121111211111111111111111111", "positions_angstrom": [[4.026, 0.804, 6.182], [7.101, 4.134, 17.764], [7.85, 9.579, 5.336], [7.806, 3.908, 8.79], [6.425, 9.243, 6.094], [7.815, 1.216, 8.55], [9.622, 6.257, 6.011], [5.628, 2.714, 8.829], [3.462, 8.229, 12.836], [2.556, 2.742, 10.751], [0.954, 6.077, 12.28], [0.784, 2.546, 5.491], [5.471, 4.987, 5.542], [0.204, 5.222, 5.311], [9.85, 6.064, 7.63], [7.982, 6.177, 10.128], [7.157, 2.495, 9.269], [1.336, 10.06, 9.537], [6.724, 6.075, 7.603], [7.117, 5.382, 9.007], [10.199, 4.293, 9.519], [3.609, 3.884, 10.295], [10.19, 3.683, 10.971], [9.876, 7.841, 5.664], [8.093, 5.905, 5.502], [3.378, 9.855, 12.682], [2.8, 4.302, 5.43], [1.184, 4.244, 7.504], [8.082, 5.807, 11.726], [7.074, 2.37, 10.871], [1.42, 6.202, 9.491], [2.272, 1.936, 9.395], [4.171, 1.588, 17.263], [4.704, 4.02, 9.111], [5.667, 5.16, 9.712], [3.598, 0.368, 7.715], [8.024, 10.09, 8.459], [1.419, 6.92, 10.991], [4.975, 7.709, 13.038], [4.524, 2.376, 6.026], [1.084, 0.961, 5.794], [5.212, 10.276, 5.71], [9.383, 9.387, 5.906], [10.482, 9.63, 10.393], [9.201, 4.59, 11.908], [3.215, 1.84, 11.89], [1.238, 4.073, 5.892], [2.177, 0.593, 8.504], [4.113, 4.438, 7.683], [5.572, 0.645, 12.164], [6.049, 7.687, 5.695], [2.841, 7.605, 11.428], [2.629, 0.649, 5.314], [8.893, 9.74, 9.861], [6.861, 1.61, 12.286], [6.734, 9.429, 7.696], [9.28, 9.691, 7.511], [1.032, 0.646, 7.382], [6.549, 2.764, 13.385], [1.287, 3.53, 11.431], [10.392, 2.155, 13.503], [10.432, 10.447, 5.213], [4.257, 4.004, 6.126], [8.209, 0.822, 12.692], [0.042, 6.029, 15.008], [9.744, 1.283, 12.345], [0.257, 8.093, 10.864], [0.467, 5.274, 8.524], [4.079, 0.79, 12.819], [6.637, 5.415, 12.362], [10.494, 10.395, 11.867], [6.55, 6.152, 6.009], [5.479, 9.784, 23.975], [7.945, 8.365, 22.633], [2.93, 9.908, 24.089], [2.435, 8.061, 17.497], [3.204, 4.682, 18.541], [0.247, 1.239, 22.098], [2.379, 2.664, 16.981], [10.452, 9.936, 24.132], [9.781, 1.361, 23.779], [6.994, 9.533, 20.414], [0.126, 8.155, 22.028], [4.084, 1.447, 14.271], [9.548, 4.699, 23.646], [3.777, 9.564, 19.846], [5.632, 5.266, 14.757], [7.049, 4.358, 19.448], [4.12, 2.85, 20.24], [0.009, 4.917, 21.907], [3.041, 6.566, 24.016], [7.969, 4.513, 22.462], [4.185, 1.098, 19.291], [0.545, 3.024, 23.925], [8.414, 6.391, 24.106], [6.701, 9.97, 22.406], [1.35, 10.03, 20.451], [2.167, 1.433, 18.714], [5.382, 5.063, 21.858], [1.363, 4.712, 19.288], [5.509, 1.309, 22.17], [5.448, 8.439, 19.625], [4.184, 8.248, 23.527], [1.874, 3.02, 22.4], [6.513, 7.006, 14.141], [2.697, 8.275, 22.113], [1.586, 9.971, 22.482], [5.516, 7.635, 15.76], [4.236, 1.061, 23.779], [0.415, 1.274, 19.847], [9.274, 10.443, 20.082], [9.606, 8.04, 23.684], [0.354, 6.451, 23.988], [5.402, 8.187, 21.847], [2.774, 4.813, 22.172], [10.103, 1.404, 18.032], [5.762, 1.752, 24.787], [4.932, 4.576, 19.753], [4.87, 6.595, 19.214], [8.632, 2.971, 24.488], [6.91, 6.34, 22.589], [8.816, 4.602, 20.471], [8.02, 0.881, 23.058], [0.324, 9.313, 15.684], [4.304, 4.948, 23.681], [6.843, 9.018, 16.645], [5.37, 9.365, 17.89], [8.058, 6.591, 20.856], [8.203, 10.367, 17.364], [3.46, 3.025, 23.85], [7.721, 7.939, 18.395], [1.846, 6.529, 20.256], [1.24, 3.119, 20.456], [5.533, 6.777, 23.963], [2.714, 1.157, 22.258], [1.668, 6.475, 22.418], [8.031, 1.178, 18.92], [10.481, 8.172, 18.935], [5.992, 4.304, 24.467], [9.056, 2.618, 20.143], [1.935, 8.366, 19.437], [6.344, 10.458, 15.355], [8.79, 8.436, 20.02], [6.821, 2.818, 23.548], [7.652, 2.652, 17.425], [1.036, 4.271, 14.101], [4.125, 5.983, 16.688], [0.944, 3.984, 17.476], [9.955, 5.419, 19.124], [9.814, 0.808, 16.051], [10.312, 7.848, 13.724], [2.465, 7.954, 14.128], [5.708, 1.855, 15.757], [1.466, 1.343, 15.88], [5.479, 4.259, 17.638], [8.068, 7.872, 15.252], [2.448, 9.521, 15.871], [5.072, 4.222, 13.08], [2.904, 4.071, 15.489], [9.693, 2.153, 10.944], [6.13, 1.298, 19.26], [8.34, 7.072, 12.69], [9.538, 6.706, 17.082], [7.869, 5.266, 16.97]]}, "structure_after_r2SCAN": {"cell_angstrom": [10.5, 10.5, 30.0], "elements": "Si Si O O Si O Si O Si Si O O O O O O Si O O Si O O Si O O O O O Si O O O O Si O O Si Si O O Si O Si Si O O Si Si O O O O O O Si O O O O O O O Si O O Si O Si Si O O Si O O O O O O Hf O Hf O O O Hf O O O O O O O Hf O O Hf O O O Hf O Hf Hf Hf Hf O Hf O Hf Hf O Hf O O O O O Hf O O Hf Hf O O Hf Hf O O O O O O O O O Hf Hf O O O Hf O Hf Hf O La La O O Bi La O Bi O O O Bi Bi O O O O La O", "tags": "01010000111000011101111001001111111001100001110001010110001110011110111022211112211121111122122211112122122121122121211221212111121112221121111211111111111111111111", "positions_angstrom": [[4.026, 0.804, 6.182], [6.987, 4.055, 17.55], [7.85, 9.579, 5.336], [7.81, 3.902, 8.692], [6.425, 9.243, 6.094], [7.815, 1.216, 8.55], [9.622, 6.257, 6.011], [5.628, 2.714, 8.829], [3.587, 8.135, 12.765], [2.553, 2.678, 10.701], [1.003, 6.042, 12.187], [0.784, 2.546, 5.491], [5.471, 4.987, 5.542], [0.204, 5.222, 5.311], [9.85, 6.064, 7.63], [8.021, 6.098, 10.114], [7.168, 2.513, 9.234], [1.38, 10.026, 9.51], [6.724, 6.075, 7.603], [7.124, 5.362, 8.992], [10.225, 4.305, 9.539], [3.625, 3.823, 10.302], [10.238, 3.617, 10.961], [9.876, 7.841, 5.664], [8.093, 5.905, 5.502], [3.514, 9.778, 12.814], [2.8, 4.302, 5.43], [1.184, 4.244, 7.504], [8.105, 5.676, 11.704], [7.139, 2.445, 10.839], [1.489, 6.188, 9.42], [2.202, 1.99, 9.294], [4.078, 1.332, 16.908], [4.704, 4.014, 9.116], [5.676, 5.15, 9.7], [3.598, 0.368, 7.715], [8.024, 10.09, 8.459], [1.47, 6.896, 10.923], [5.089, 7.572, 12.822], [4.524, 2.376, 6.026], [1.084, 0.961, 5.794], [5.212, 10.276, 5.71], [9.383, 9.387, 5.906], [10.508, 9.569, 10.329], [9.24, 4.483, 11.908], [3.151, 1.59, 11.689], [1.238, 4.073, 5.892], [2.177, 0.593, 8.504], [4.113, 4.438, 7.683], [5.588, 0.641, 11.939], [6.049, 7.687, 5.695], [2.86, 7.648, 11.36], [2.629, 0.649, 5.314], [8.906, 9.709, 9.837], [6.897, 1.562, 12.177], [6.734, 9.429, 7.696], [9.28, 9.691, 7.511], [1.032, 0.646, 7.382], [6.663, 2.618, 13.373], [1.318, 3.45, 11.443], [10.281, 2.063, 13.37], [10.432, 10.447, 5.213], [4.257, 4.004, 6.126], [8.204, 0.67, 12.468], [0.01, 5.968, 14.903], [9.727, 1.183, 12.181], [0.27, 8.029, 10.756], [0.467, 5.274, 8.524], [4.139, 0.75, 12.688], [6.694, 5.237, 12.353], [10.544, 10.314, 11.802], [6.55, 6.152, 6.009], [5.325, 9.585, 23.731], [7.791, 8.166, 22.388], [2.775, 9.709, 23.844], [2.418, 7.843, 17.283], [3.084, 4.36, 18.339], [0.093, 1.044, 21.843], [2.478, 2.699, 16.87], [10.298, 9.737, 23.887], [9.627, 1.162, 23.534], [6.858, 9.356, 20.208], [-0.058, 7.952, 21.754], [4.216, 1.667, 14.005], [9.394, 4.5, 23.401], [3.686, 9.302, 19.629], [5.646, 5.108, 14.687], [6.917, 4.188, 19.241], [4.092, 2.51, 19.938], [-0.127, 4.709, 21.662], [2.886, 6.366, 23.772], [7.815, 4.314, 22.217], [4.158, 0.778, 18.932], [0.39, 2.825, 23.681], [8.26, 6.192, 23.862], [6.546, 9.77, 22.161], [1.235, 9.838, 20.202], [2.138, 1.221, 18.416], [5.238, 4.813, 21.622], [1.215, 4.563, 19.06], [5.355, 1.11, 21.925], [5.39, 8.18, 19.406], [4.03, 8.049, 23.282], [1.72, 2.821, 22.155], [6.545, 6.829, 13.994], [2.543, 8.076, 21.868], [1.431, 9.772, 22.238], [5.454, 7.496, 15.549], [4.082, 0.862, 23.535], [0.36, 1.084, 19.561], [9.139, 10.297, 19.726], [9.452, 7.841, 23.439], [0.2, 6.252, 23.743], [5.246, 7.953, 21.593], [2.62, 4.614, 21.927], [10.084, 1.155, 17.73], [5.608, 1.552, 24.543], [4.813, 4.274, 19.541], [4.797, 6.336, 18.958], [8.477, 2.772, 24.243], [6.756, 6.14, 22.344], [8.675, 4.422, 20.246], [7.866, 0.682, 22.813], [0.57, 9.363, 15.404], [4.149, 4.749, 23.436], [6.741, 8.898, 16.416], [5.235, 9.216, 17.71], [7.875, 6.421, 20.602], [7.881, 10.506, 16.84], [3.306, 2.826, 23.605], [7.655, 7.931, 18.183], [1.744, 6.338, 20.009], [1.178, 2.924, 20.174], [5.378, 6.578, 23.718], [2.56, 0.958, 22.013], [1.513, 6.276, 22.174], [7.996, 1.122, 18.545], [10.396, 8.001, 18.719], [5.838, 4.105, 24.223], [9.016, 2.476, 19.857], [1.858, 8.178, 19.219], [5.878, 10.097, 15.021], [8.716, 8.309, 19.843], [6.667, 2.619, 23.303], [7.807, 2.725, 17.197], [0.977, 4.045, 14.218], [4.154, 5.852, 16.536], [0.864, 3.988, 17.199], [9.809, 5.257, 18.92], [9.968, 0.764, 15.678], [10.372, 7.748, 13.595], [2.667, 7.753, 14.09], [5.812, 1.536, 15.646], [1.335, 1.833, 15.54], [5.361, 3.945, 17.428], [8.052, 7.789, 15.137], [2.7, 9.275, 15.722], [5.049, 3.982, 13.108], [3.005, 4.057, 15.35], [9.759, 2.079, 10.801], [6.082, 1.186, 18.789], [8.364, 6.974, 12.62], [9.423, 6.558, 16.919], [7.546, 5.342, 16.812]]}, "run_times": ["melt and quench of 2 cells with the learned potential PET-MAD, 64 runs (164 atoms): 2,328 to 7,603 s each on 4 vCPUs (AMD EPYC, Intel Xeon).", "r²SCAN relaxation, 128 runs (164 atoms): 131 to 1,027 s each on 16 vCPUs (AMD EPYC, Intel Xeon).", "HSE06 single point, 4 runs (164 atoms): 417 to 1,067 s each on 16 vCPUs (AMD EPYC, Intel Xeon)."]}